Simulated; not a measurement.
{"formula": "CsAgO", "space_group": "I4/mmm", "property": "doping limits", "method": {"name": "r²SCAN+rVV10 supercells of the charged native defects, at one k-point, corrected for their size, and set against HSE06's band edges", "program": "VASP 6.6.1, with our DFT code for the band edges and the permittivity, and pydefect 0.10.1 for the correction", "known_error": "Where two crystals' limits differed by 0.75 eV or more, the one with the lower value had reached the higher measured carrier density in 26 of 26 p-type pairs, mostly against three oxides, and 36 of 47 n-type ones, and in wide gaps the limits can be too hopeful by 0.7 eV or more."}, "notes": ["The limits are from vacancies of Cs, Ag and O; interstitial Cs, Ag and O; the antisites O on Cs, O on Ag, Cs on O and Ag on O. Net charges are in brackets, with any spin. With its electrons paired, each is taken at its usual charges, or, if it has none, at growing charges of both signs, up to one that is too great for it, and beyond 4 only as far as its ions' full charges lead. Unpaired electrons are tried where one of those states has a level for them. A listed state needn't be the defect's stable one anywhere in the gap, and at a high charge may include carriers that the host traps beside it. The supercell has 48 atoms, and its images lie 11.8 Å apart. There, at one mean-value k-point, away from Γ, VASP relaxed 42 defect structures with PBEsol, and then, with r²SCAN+rVV10, each defect's best at each charge that it held. A relaxation stops, often at its first step in the second functional, once it is predicted to gain under 4 meV more in the first or 8 meV in the second, and that gain is counted. One that runs out of steps may have up to 50 meV left. The size correction (after Kumagai and Oba) uses a static permittivity of 6.4 to 7.0 by axis.", "A limit is the Fermi level at which the first of these native defects costs nothing, and says nothing of whether a dopant dissolves or is shallow.", "The remaining notes are on the crystal's structure and ground state.", "A measured crystal that otherwise matches it is reported with a distortion to a lower symmetry, which the calculated one lacks.", "r²SCAN+rVV10 puts Cu's and Ag's filled d levels too high, so such a compound's gap is typically 0.8 to 1.5 eV too narrow, and can close."], "caution": "Some of these results are doubtful; see the notes after them.", "values": {"host_band_gap_eV": 2.75, "p_type_limit_above_valence_band_eV": -0.06, "n_type_limit_below_conduction_band_eV": 0.15, "growth_for_these_limits": "the best for each doping", "are_only_lower_bounds": true}, "structure": {"cell": {"a": 10.131, "c": 6.129}, "sites": [["Cs", "8i", 0.3036, 0, 0], ["Ag", "8h", 0.3572, 0.3572, 0], ["O", "8j", 0.2144, 0.5, 0]], "relaxed_in": "r²SCAN+rVV10", "starting_structure": "a measured one from the Crystallography Open Database"}, "ground_state": {"method": "r²SCAN+rVV10", "program": "our DFT code", "energy_above_hull_meV_per_atom": 0, "magnetic_order": "none"}, "notes_on_the_results": {"notes": ["Aligned by the mean electrostatic potential, HSE06's valence-band top lies 0.71 eV below r²SCAN+rVV10's, and its conduction-band bottom 0.26 eV above r²SCAN+rVV10's, whose gap is 1.77 eV with the supercell's settings. The chemical potentials are bounded by the crystal's competing phases, calculated in our DFT code with r²SCAN+rVV10 at 0 K, and by O₂ at 1000 K and 1 bar, with free energies from CODATA and the NIST-JANAF tables. Any lower form of its own formula is ignored.", "p-type limit: −0.06 eV, counted from the valence-band top into the gap, and so inside the band. Only with the Fermi level there would interstitial Cs (+) cost nothing. In a gap this wide, the error in that edge leaves it open whether p-type doping is hindered. This is in the growth that favours p-type doping most, with chemical potentials, counted from the elements at 0 K, of −1.55 eV for Cs, 0.00 eV for Ag and −1.10 eV for O, in equilibrium with elemental Ag and O₂ gas at 1000 K and 1 bar.", "In that growth, with the Fermi level at the valence-band top, the formation energies, in the order in which the donors would pin it, are 0.06 eV for interstitial Cs (+), 1.80 eV for Cs on O (2+, spin 1/2), 1.00 eV for interstitial Ag (+), 1.16 eV for the O vacancy (+, spin 1/2), 3.50 eV for Cs on O (3+), 1.52 eV for O on Ag (+), 1.96 eV for Ag on O (+) and 2.28 eV for Cs on O (+). Where a defect costs more at a greater charge, by these energies it never takes that charge with the Fermi level in the gap. Interstitial Cs (+) has 4 Cs at 3.45 Å, 8 Ag at 3.65 Å and 8 O at 4.16 to 4.19 Å.", "n-type limit: 0.15 eV, counted from the conduction-band bottom into the gap. With the Fermi level there, the Ag vacancy (−) costs nothing. This is in the growth that favours n-type doping most, with chemical potentials, counted from the elements at 0 K, of −1.27 eV for Cs, 0.00 eV for Ag and −1.38 eV for O, in equilibrium with elemental Ag and solid Cs₃AgO₂ (structure by analogy).", "In that growth, with the Fermi level at the conduction-band bottom, the formation energies, in the order in which the acceptors would pin it, are −0.15 eV for the Ag vacancy (−), 0.04 eV for interstitial O (2−), 0.37 eV for the Cs vacancy (−), 0.39 eV for interstitial O (−, spin 1/2), 1.60 eV for O on Cs (3−), 1.41 eV for O on Cs (2−, spin 1/2), 1.10 eV for O on Ag (−), 2.54 eV for O on Cs (−) and 3.62 eV for Ag on O (−). Where a defect costs more at a greater charge, by these energies it never takes that charge with the Fermi level in the gap. Around the Ag vacancy (−), its 2 nearest O (at first 2.05 Å away) move about 0.35 Å outwards.", "HSE06 often falls short in a gap this wide. DD-RSH-CAM, a hybrid whose exact exchange follows the crystal's screening in r²SCAN, puts the band edges 4.3 eV apart, by our DFT code and without spin–orbit coupling. In oxides that is often 0.5 eV or more too wide. With its edges in place of HSE06's, the same defects would give a p-type limit of 1.09 eV and an n-type limit of 0.56 eV. In our tests on four oxides and nitrides, published n-type limits lay within about 0.2 eV of DD-RSH-CAM's, and three p-type ones between the two hybrids'.", "The O vacancy (2+), O on Cs (+), O on Ag (3+), O on Ag (2+), Ag on O (3+) and Ag on O (2+) are left out, since each doesn't hold that charge here, and takes electrons from the valence band or from distant atoms. O on Ag (3−), O on Ag (2−), Cs on O (−), Ag on O (3−) and Ag on O (2−) are left out, since each doesn't hold that charge here, and gives electrons to the conduction band or to distant atoms. Whether a defect holds a charge was tested only in PBEsol or r²SCAN, so a state that is left out might be held with the Fermi level between r²SCAN's band edge and HSE06's. Both limits lie beyond r²SCAN's own band edges, so such a state could pin the Fermi level sooner. Ag on Cs wasn't calculated, being neutral at the ions' usual charges. But such an added ion may take another charge, so a limit may be too hopeful. A hole or an electron in a wide orbital that is made of a band's own states is taken to move with that band's edge from r²SCAN to HSE06. The formation energies above include that change, which is 1.42 eV for Cs on O (3+).", "The remaining notes are on the crystal's structure and ground state.", "The crystal's relaxation began in space group I4/m with 12 atoms in the primitive cell, and ended within 0.03 Å of the higher symmetry of space group I4/mmm.", "Learned potentials relaxed some other structures of this formula and put them higher, and DFT didn't calculate them, so one may still be lower."]}, "run_times": {"this_property": ["Our DFT code, r²SCAN single point, 2 runs (12 atoms): 8 s (32 k-points) and 17 s (160 k-points) on 4 vCPUs (AMD EPYC).", "Our DFT code, r²SCAN single point with band energies, 2 runs (12 atoms, 32 k-points): 7 s (bands at 3 k-points) and 16 s (bands at 34 k-points) on 4 vCPUs (AMD EPYC).", "Our DFT code, HSE06 single point (12 atoms, 45 k-points): 41 s on 16 vCPUs (AMD EPYC).", "Our DFT code, r²SCAN single point with band energies (12 atoms, 81 k-points, bands at 4 k-points): 13 s on 4 vCPUs (AMD EPYC).", "Our DFT code, r²SCAN DFPT Γ-point phonons, permittivity and Born charges with their ground state (12 atoms, 45 k-points, further k-points of its own for the field's response): 34 s on 16 vCPUs (AMD EPYC).", "pydefect, finite-size charge corrections, 59 runs: 2 to 3 s each on 4 vCPUs, summing to 2.0 min.", "Our DFT code, r²SCAN DFPT permittivity and Born charges with their ground state (12 atoms, 45 k-points, further k-points of its own for the field's response): 19 s on 16 vCPUs (AMD EPYC).", "Our DFT code, RPA@r²SCAN dielectric matrix at one q-point with its ground state (12 atoms, 3 k-points, 1,312 empty bands, 150 eV screening cutoff): 53 s on 16 vCPUs (Intel Xeon).", "Our DFT code, DD-RSH-CAM single point (12 atoms, 45 k-points): 35 s on 16 vCPUs (AMD EPYC).", "Its runs, timed or not, include those on the perfect crystal, and any on an element, but not those behind its hull of competing phases."]}}